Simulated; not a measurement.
{"formula": "MnScWO6", "space_group": "P4_2nm", "property": "piezoelectric response", "method": {"name": "r²SCAN+U (U = 1.7 eV on Mn and 3 eV on W), from the Berry phases and stresses of strained cells, the Born charges and the vibrations at Γ, at 0 K", "program": "dft", "known_error": "In our tests of r²SCAN on three crystals like wurtzite, d₃₃ was 2 to 20% from the measured one, and a soft crystal's coefficients, or those whose electrons' and atoms' parts largely cancel, can be much further off; none of those tests was on a magnet."}, "notes": ["The values leave out spin–orbit coupling.", "The remaining notes are on the crystal's structure and ground state.", "In our tests on oxides, the gap in r²SCAN with a U missed measured ones by 0.5 eV on average, and was about as often too wide as too narrow.", "r²SCAN+U can choose the wrong magnetic order, or give one to a crystal that really has none."], "structure": {"cell": {"a": 4.743, "c": 9.043}, "sites": [["Mn", "2a", 0, 0, 0], ["Sc", "2a", 0, 0, 0.3311], ["W", "2a", 0, 0, 0.6645], ["O", "4c", 0.1841, 0.1841, 0.834], ["O", "4c", 0.1902, 0.1902, 0.5172], ["O", "4c", 0.2065, 0.2065, 0.1619]], "relaxed_in": "r²SCAN+U (U = 1.7 eV on Mn and 3 eV on W)", "starting_structure": "a calculated one from the Alexandria database"}, "values": {"largest_longitudinal_e_C_per_m2": null, "largest_longitudinal_d_pC_per_N": null, "largest_shear_d_pC_per_N": null, "size_of_hydrostatic_d_pC_per_N": null, "largest_longitudinal_g_mV_m_per_N": null, "largest_thickness_coupling_k2_percent": null, "largest_shear_thickness_coupling_k2_percent": null, "largest_clamped_film_e31f_C_per_m2": null, "largest_harvesting_figure_GPa": null, "e_C_per_m2": null, "d_pC_per_N": null}, "ground_state": {"method": "r²SCAN+U", "program": "dft", "energy_above_hull_meV_per_atom": 34, "magnetic_order": "antiferromagnetic"}, "notes_on_the_results": {"notes": ["No reliable coefficients were found. A vibration at Γ is imaginary, at 127i cm⁻¹, so in r²SCAN+U the crystal would distort, unless zero-point motion or heat holds it. The response to a strain is given only at a minimum. That vibration's kinetic energy is 83% O. Moving the atoms along the vibration at 127i cm⁻¹ would lower the space group to Cm or Pc, or further, depending on how its components are combined."]}, "run_times": {"this_property": ["r²SCAN+U finite-difference Γ-point phonons with their ground state (36 atoms, 60 k-points, spin-polarised): 66 min on 16 vCPUs (Intel Xeon).", "r²SCAN+U single point with Berry-phase polarisation, 55 runs (36 atoms, 128 k-points, spin-polarised): 69 s to 5.2 min each on 16 vCPUs, summing to 2.7 h.", "HSE06 single point (36 atoms, 24 k-points, spin-polarised): 16 min on 16 vCPUs (Intel Xeon).", "HSE06 DFPT permittivity and Born charges with their ground state (36 atoms, 24 k-points, further k-points of its own for the field's response, spin-polarised): 31 min on 32 vCPUs (AMD EPYC).", "Together these used 81 vCPU-hours."]}}